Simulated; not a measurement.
{"formula": "Cu2P7", "space_group": "C2/m", "property": "point defect", "of": {"defect": "Ge on P's site", "site": ["P", "8j", 0.1195, 0.3425, 0.1692]}, "method": {"name": "HSE06 supercell at one k-point, with the atoms held where r²SCAN left them after a search in PBEsol, and corrected for its size", "program": "VASP 6.6.1, with our DFT code for the band gap and the permittivities, and pydefect 0.10.1 for the correction"}, "notes": ["Charges from +1 to −1 were calculated, in a supercell of 108 atoms whose images lie 12.6 Å apart. There, at one mean-value k-point, away from Γ, VASP relaxed ten defect structures with PBEsol, and then, with r²SCAN, the best at each charge that the defect held. A relaxation stops, often at its first step in the second functional, once it is predicted to gain under 4 meV more in the first or 8 meV in the second, and that gain is counted. One that runs out of steps may have up to 50 meV left. The size correction (after Kumagai and Oba) uses a static permittivity of 12.8 to 13.3 by axis. Of three sites it is on the one that is lowest at a charge of −1, by 0.35 and 0.36 eV in PBEsol. Its other charges were started only there, and on another site its levels may differ. Of the nine sites that P has, only three were calculated.", "Only the nearest neighbours are listed, so longer bonds may be left out."], "caution": "Some of these results are doubtful; see the notes after them.", "values": {"host_band_gap_eV": 1.29, "stable_charges": [0, -1], "transition_levels": [{"charges": "0/-1", "above_valence_band_eV": null, "below_conduction_band_eV": null}]}, "structure": {"cell": {"a": 12.646, "b": 7.243, "c": 14.646, "beta": 107.51}, "sites": [["Cu", "4i", 0.0337, 0, 0.3557], ["Cu", "4i", 0.1562, 0, 0.9669], ["Cu", "4i", 0.2813, 0, 0.5732], ["Cu", "4i", 0.3809, 0, 0.2061], ["P", "4i", 0.1042, 0, 0.796], ["P", "4i", 0.2233, 0, 0.4074], ["P", "4i", 0.3462, 0, 0.0442], ["P", "4i", 0.472, 0, 0.6445], ["P", "8j", 0.0192, 0.2538, 0.5781], ["P", "8j", 0.0924, 0.2646, 0.0181], ["P", "8j", 0.1195, 0.3425, 0.1692], ["P", "8j", 0.2017, 0.2422, 0.6225], ["P", "8j", 0.2053, 0.2346, 0.7758]], "relaxed_in": "r²SCAN", "starting_structure": "a calculated one from the Materials Project"}, "ground_state": {"method": "r²SCAN", "program": "our DFT code", "energy_above_hull_meV_per_atom": 0, "magnetic_order": "none"}, "notes_on_the_results": {"notes": ["VASP then ran HSE06 on three of the defect's structures and on the perfect cell, with the atoms held. Those are the states that were stable in r²SCAN or might become so, and the hybrid hasn't tested any other charge. The valence-band top is the perfect cell's highest level, moved by r²SCAN's step from its k-point to the true top, and the gap of 1.3 eV is HSE06's by our DFT code.", "A carrier is widely spread in the hybrid. In so small a cell its exchange with itself and the size correction then make its level too deep, so that isn't settled. In our tests such acceptors came out 0.15 to 0.35 eV deeper than measured.", "As the Fermi level rises through the gap, the defect's charge goes from 0 to −1. (0/−1) isn't settled, and came out 0.26 eV above the valence-band top and 1.02 eV below the conduction-band bottom. No positive state was found to be stable in the gap (though the crossing (+1/0) lies only 0.05 eV inside the valence band).", "Counting from the valence-band top, the study from r²SCAN's energies, in the same gap, has (0/−1) at 0.05 eV.", "At a charge of −1, it has 3 P at 2.37 to 2.46 Å, where P had 3 P at 2.19 to 2.28 Å, and lies 0.3 Å off the site. At a charge of 0, with one unpaired electron and 37% of the atoms' spin on one Ge and one Cu, it has 3 P at 2.38 to 2.43 Å, where P had 3 P at 2.19 to 2.28 Å, and lies 0.3 Å off the site.", "At a charge of 0 a carrier has a wide orbital, which in so small a cell gains up to 0.07 eV too much by exchange with itself, so it may be bound that much less.", "The remaining notes are on the crystal's structure and ground state.", "At its size, the gap in r²SCAN is typically 20 to 40% too narrow, by our tests, and can be under half the real one."], "on_the_method": {"known_error": "Only two deep acceptors' levels were checked, which were 0.06 and 0.13 eV deeper than measured."}}, "run_times": {"this_property": ["Our DFT code, r²SCAN single point (36 atoms, 15 k-points): 27 s on 4 vCPUs (Intel Xeon Platinum 8223CL).", "Our DFT code, HSE06 single point with band energies (36 atoms, 30 k-points, bands at 1 k-point): 8.2 min on 32 vCPUs (Intel Xeon).", "Our DFT code, r²SCAN single point with band energies (36 atoms, 32 k-points, bands at 4 k-points): 19 s on 4 vCPUs (AMD EPYC 9R45).", "Our DFT code, r²SCAN DFPT Γ-point phonons, permittivity and Born charges with their ground state (36 atoms, 64 k-points, further k-points of its own for the field's response): 10 min on 16 vCPUs (Intel Xeon 6975P-C).", "pydefect, finite-size charge corrections, 11 runs: 2 to 3 s each on 4 vCPUs, summing to 24 s.", "Its runs, timed or not, include those on the perfect crystal, and the semilocal search for the defect's structures."]}}